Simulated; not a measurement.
{"material": "amorphous Sn₆₅Zn₂₂W₁₃ oxide", "nominal_atomic_percent": {"O": 65.64, "Sn": 22.34, "W": 4.47, "Zn": 7.56}, "how_its_cells_were_made": "The learned potential PET-MAD-S 1.6 cooled 6 melts of about 100 atoms (starting temperature 3400 to 3700 K) at 74 to 80 K/ps, with its pressure corrected to DFT's, to 45% of their starting temperature, and then to 300 K in a few ps. VASP, in r²SCAN+rVV10 without spin, then relaxed each glass's atoms and volume at 0 K. Springs kept the hot anions from pairing. So fast a quench leaves more disorder than a real glass has, and the composition may really crystallise or unmix.", "cell": "Number 3 of 6. One cell's values scatter about the glass's.", "atoms_in_the_cell": {"O": 64, "Sn": 22, "W": 4, "Zn": 8}, "structure": {"method": "A learned potential's quench, last relaxed in r²SCAN+rVV10 by our DFT code.", "cubic_cell_side_angstrom": 10.731, "positions_angstrom": {"O": [[0.75, 6.93, 2.01], [10.01, 6.28, 10.66], [1.63, 4.41, 2.58], [4.79, 2.33, 4.17], [7.7, 10.08, 7.56], [0.89, 9.78, 2.93], [9.89, 4.26, 5.45], [5.78, 1.54, 7.83], [4.95, 7.83, 0.78], [7.41, 7.88, 9.37], [2.18, 8.7, 0.35], [7.23, 3.33, 3.29], [7.27, 10.36, 10.51], [6.01, 4.58, 0.77], [9.7, 9.01, 0.67], [7.13, 6.13, 4.19], [8.96, 0.85, 1.61], [2.54, 1.46, 3.01], [6.52, 9.61, 2.68], [6.08, 1.46, 2.04], [7.53, 5.35, 9.64], [10.64, 8.04, 8.82], [8.29, 3.18, 0.39], [7.43, 8.93, 5.44], [2.74, 4.81, 8.4], [8.59, 7.15, 7.06], [5.25, 7.89, 4.22], [4.46, 5.15, 3.09], [3.14, 5.76, 0.2], [4.51, 10.08, 9.71], [1.39, 3.45, 10.45], [1.15, 0.85, 5.26], [7.97, 2.93, 8.63], [3.68, 1.5, 6.36], [10.66, 2.31, 2.84], [9.99, 0.52, 9.58], [1.82, 8.82, 5.63], [0.34, 2.72, 8.03], [6.79, 0.86, 5.26], [10.16, 9.58, 6.44], [8.95, 10.5, 4.19], [2.87, 7.61, 3.25], [3.58, 6.58, 5.9], [3.7, 3.05, 1.17], [5.97, 6.6, 6.74], [3.2, 1.95, 9.22], [2.66, 7.96, 8.19], [1.32, 0.95, 0.57], [9.2, 1.42, 6.43], [2.12, 3.38, 5.04], [4.88, 9.36, 7.1], [4.15, 10.38, 1.79], [0.63, 6.41, 4.91], [9.99, 5.13, 7.99], [7.5, 3.65, 6.19], [9.47, 4.73, 2.74], [1.95, 10.67, 8.2], [3.93, 10.35, 4.5], [7.57, 7.08, 1.61], [5.24, 4.18, 9.0], [9.41, 7.73, 3.44], [4.96, 6.85, 9.16], [4.86, 4.3, 6.08], [5.87, 2.07, 10.36]], "Sn": [[3.82, 8.6, 5.56], [1.19, 1.48, 9.34], [5.24, 5.91, 4.83], [9.31, 3.29, 7.12], [0.86, 8.04, 3.81], [1.65, 2.65, 1.65], [2.7, 5.99, 2.09], [9.05, 6.68, 8.94], [1.06, 8.98, 7.51], [8.84, 2.87, 2.23], [5.63, 0.39, 3.71], [9.49, 6.47, 1.84], [5.51, 0.27, 0.49], [3.49, 3.85, 10.05], [4.14, 0.47, 8.04], [7.42, 8.09, 3.62], [6.35, 6.63, 0.01], [4.38, 5.64, 7.61], [6.84, 8.29, 7.35], [5.34, 3.41, 2.38], [5.86, 2.49, 6.12], [3.65, 8.16, 9.91]], "W": [[6.91, 3.5, 9.92], [2.61, 1.71, 4.85], [8.65, 10.51, 6.0], [9.01, 10.55, 0.17]], "Zn": [[0.66, 4.51, 4.26], [4.51, 8.59, 2.5], [8.15, 4.57, 4.56], [2.21, 10.24, 1.6], [0.56, 7.87, 10.7], [10.64, 0.5, 3.67], [9.89, 6.24, 6.07], [0.89, 4.52, 8.73]]}}, "density": {"method": "The volume that VASP's r²SCAN+rVV10 gave after the learned potential's quench.", "known_error": "It was 4% from the measured density (root mean square) in 45 oxide glasses and dense films.", "g_per_cm3": 6.58}, "thermal_conductivity": {"method": "Calculated by the harmonic theory of Allen and Feldman, in r²SCAN+rVV10 without spin, by our plane-wave PAW DFT code. That relaxed the cell's atoms again at its volume, to 0.003 eV/Å, and found its force constants by perturbation theory, at 500 eV and Γ. They were interpolated to 4×4×4 wavevectors, with the long-ranged forces of the Born charges. A mode's diffusivity sums its couplings to the others by the heat flux, and we gave that sum's delta function a Gaussian's standard deviation of 1.1 meV, which is four spacings of the lower half of the modes. The modes have Bose–Einstein statistics, and the structure is frozen at every temperature. Anharmonicity, the long free paths of sound waves, any electrons' heat and a film's interfaces are left out.", "known_error": "It usually reads low, and it failed its check on films. For about 55 bulk oxide glasses at room temperature, it gave a median 0.8 of the measured value, and 0.65 to 1.1 for eight in ten. About a quarter of those were measured as diffusivities, which we multiplied by our own heat capacities. For 19 oxide and nitride films the median was 0.8 too, but that range was 0.5 to 1.6, and it predicted the changes between one laboratory's films no better than assuming none. In–Zn and In–Ga–Zn oxides read 0.45 to 0.75, and no oxide of Hf or Zr could be checked. Other temperatures are nearly unchecked, and the cold values can be much lower still, as Si₃N₄'s was at 100 K.", "at_300_k_w_per_m_k": 0.755, "along_x_y_and_z_at_300_k_w_per_m_k": [0.799, 0.715, 0.752], "by_temperature_w_per_m_k": {"100 K": 0.42, "150 K": 0.556, "200 K": 0.647, "250 K": 0.711, "300 K": 0.755, "400 K": 0.81, "500 K": 0.841, "600 K": 0.859}}, "dielectric_response": {"method": "Perturbation theory in r²SCAN+rVV10 by our DFT code, on a shifted 2×2×2 mesh, with the ions' part from the harmonic modes at Γ. One soft mode can dominate that part in a cell.", "known_error": "These weren't themselves checked against measurements. In 356 oxide cells both constants were a median 2% above those of a method in VASP, whose static constant erred by about 25% against measured oxides. That one was 1.6 to 1.8 times too high for five of nine films with much La or Zr, and only 0.4 to 0.6 of the four highest measured constants, those of Nb₂O₅, SrTa₂O₆, LaLuO₃ and a bismuth borate.", "electronic_dielectric_constant": 4.27, "static_dielectric_constant": 13.7, "mean_born_charges_e": {"O": -2.08, "Sn": 4.21, "W": 5.58, "Zn": 2.24}}, "run_times": ["r²SCAN+rVV10 relaxation, perturbation theory with a field and Allen–Feldman sums in our DFT code (98 atoms): 649 s on 16 vCPUs (AMD EPYC)."]}